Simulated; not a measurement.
{"formula": "NiB", "space_group": "Cmcm", "property": "relaxed structure and ground state", "method": {"name": "HSEsol", "program": "dft", "in_general": "The crystal is relaxed with density functional theory in a plane-wave PAW code, using HSEsol, a hybrid of PBEsol with a quarter of exact exchange at short range, with spin. DFT starts from a learned potential's guess (PET-MAD or PET-OMat) where that lies near the starting structure, and from the starting structure too where the guess goes far. A few collinear magnetic orders are tried wherever a moment survives, and the relaxation keeps the starting symmetry unless such an order lowers it. All this is at 0 K, for perfectly ordered crystals, without zero-point energy, spin–orbit coupling, a Hubbard U or long-range dispersion forces. Here r²SCAN relaxes each crystal first and searches its magnetic orders. HSEsol then relaxes it again on a coarser k-mesh, and its energy is corrected to the usual mesh by the change that r²SCAN shows between the two. In HSE06, where we tested it, that leaves an error of about 2 meV per atom in an insulator, and up to 20 in a metal. Where both functionals give a crystal no moments and a gap of over 0.15 eV, and r²SCAN shows that the coarser mesh displaces its structure, that is corrected in the same way.", "caveats": ["Elemental Ni's magnetic order and energy are in doubt, since its d orbitals have several states. In our tests in HSE06, a ferromagnet of lower symmetry lay 0.05 eV per atom below the cubic one that was compared.", "HSEsol keeps HSE06's screening length, which HSE06's authors chose partly by its agreement with 13 solids' measured band gaps."]}, "notes": ["HSEsol began from r²SCAN's result, and ran on a coarser k-mesh. Its energy is corrected to the usual mesh by the change that r²SCAN shows between the two, which in a metal leaves it uncertain by 5 to 20 meV per atom.", "Elemental Ni's magnetic order and energy are in doubt, since its d orbitals have several states. In our tests in HSE06, a ferromagnet of lower symmetry lay 0.05 eV per atom below the cubic one that was compared."], "structure": {"cell": {"a": 2.836, "b": 7.314, "c": 2.956}, "sites": [["Ni", "4c", 0, 0.1469, 0.25], ["B", "4c", 0, 0.4317, 0.25]], "relaxed_in": "HSEsol", "starting_structure": "a measured one from the Crystallography Open Database", "before_relaxation": {"space_group": "Cmcm", "cell": {"a": 2.925, "b": 7.396, "c": 2.966}, "sites": [["Ni", "4c", 0, 0.146, 0.25], ["B", "4c", 0, 0.44, 0.25]]}}, "values": {"volume_Å3_per_atom": 7.66, "density_g_per_cm3": 7.53, "formation_energy_eV_per_atom": -0.292, "band_gap_eV": 0.0, "magnetic_order": "none"}, "measured": ["Measured at an unlisted temperature: a = 2.925 Å, b = 7.396 Å and c = 2.966 Å (Wyckoff, Crystal Structures, volume 1, 1963; COD 9008947). The relaxed volume is 4.4% smaller. In the measured cell, the relaxed fractional coordinates put every atom within 0.07 Å of its measured place."], "notes_on_the_results": {"notes": ["Relaxed NiB: space group Cmcm, 4 atoms in the primitive cell, 7.66 Å³ per atom, 7.53 g/cm³", "Neighbours: Ni has 7 B (1 at 2.08, 2 at 2.12 and 4 at 2.13 Å) and 6 Ni (4 at 2.54 and 2 at 2.61 Å). B has 2 B at 1.78 Å (112° apart) and 7 Ni (1 at 2.08, 2 at 2.12 and 4 at 2.13 Å).", "Formation energy: −0.292 eV per atom, from ferromagnetic fcc Ni (space group Fm-3m) and α-rhombohedral B (space group R-3m).", "Magnetism: no moments. No lower state with moments came from a search in r²SCAN, or from a start with high spins in HSEsol.", "r²SCAN had relaxed the crystal to 7.90 Å³ per atom.", "Band gap (HSEsol): none, so it is a metal."]}, "run_times": {"this_calculation": ["r²SCAN single point, 6 runs (4 atoms): from 4 s (960 k-points, light settings) to 13 s (960 k-points, spin-polarised, light settings) on 4 vCPUs, summing to 53 s.", "r²SCAN relaxation, 2 runs (4 atoms): 8 s (1,200 k-points, 6 steps) and 82 s (6,600 k-points, 9 steps) on 4 vCPUs.", "HSEsol single point, 3 runs (4 atoms, 972 k-points): from 33 s to 2.8 min (spin-polarised) on 16 vCPUs (AMD EPYC), summing to 4.5 min.", "HSEsol relaxation (4 atoms, 972 k-points, 8 steps): 7.1 min on 16 vCPUs (AMD EPYC).", "Together these used 3.3 vCPU-hours."]}}